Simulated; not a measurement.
{"formula": "V2CoSi", "space_group": "Ama2", "property": "magnetic moments under pressure", "method": {"name": "r²SCAN, from cells of slightly less and more volume with the shape and atoms relaxed, at 0 K", "program": "dft", "known_error": "In our tests of r²SCAN on three strongly magnetic metals, the net moment's fall with pressure was within 12% of the measured one in two of them, but three times too small in YFe₂, and in 29 crystals whose d ln m/d ln V was 1 or more, another meta-GGA found no magnetic order in half, and typically differed by a factor of two in the rest."}, "notes": ["The remaining notes are on the crystal's structure and ground state.", "r²SCAN puts the magnetic metals Cr, Fe and Co too low in energy beside many of their compounds, so one that has been made can seem unstable, most of all where that element is among its competing phases.", "r²SCAN can give a metal moments that are too large, or that the real one lacks, and can choose the wrong order."], "values": {"log_moment_slope_with_log_volume": 4.54, "hydrostatic_bulk_modulus_GPa": 210}, "structure": {"cell": {"a": 4.478, "b": 6.508, "c": 6.551}, "sites": [["V", "4a", 0, 0, 0], ["V", "4b", 0.25, 0.1139, 0.3712], ["Co", "4b", 0.25, 0.3689, 0.1208], ["Si", "4b", 0.25, 0.2403, 0.7421]], "relaxed_in": "r²SCAN", "starting_structure": "a guess, made by putting other elements into another crystal's structure, and relaxing or resizing it with learned potentials"}, "ground_state": {"method": "r²SCAN", "program": "dft", "energy_above_hull_meV_per_atom": 85, "magnetic_order": "ferromagnetic"}, "notes_on_the_results": {"notes": ["With 2% less and more volume (steps of 0.02 in ln V), and the shape and atoms relaxed, in the same magnetic order, the pressure changes by +4.41 and −4.01 GPa, which is a bulk modulus of 210 GPa. Each 1% of volume changes a by 0.33%, b by 0.36% and c by 0.31%.", "The integral of the spin density's size, which is 0.30 μB per atom, changes by −8.95% when squeezed and by +9.21% when stretched, so d ln m/d ln V is 4.54. The net moment changes by −0.072 and +0.074 μB per formula unit."]}, "run_times": {"this_property": ["r²SCAN relaxation in a fixed cell, 6 runs (8 atoms, 896 k-points, spin-polarised): from 30 s (3 steps) to 80 s (4 steps) on 16 vCPUs, summing to 4.6 min."]}}